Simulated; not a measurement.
{"material": "amorphous Al₅₂Sc₂₇Mg₂₁ oxide", "family": "silicate, aluminate and oxynitride glasses", "design": {"Al": 52, "Mg": 21, "Sr": 0, "La": 0, "Y": 0, "Sc": 27, "Ta": 0, "Ti": 0, "nitrogen": 0}, "nominal_atomic_percent": {"Al": 21.71, "Sc": 11.27, "Mg": 8.77, "O": 58.25}, "method": "A learned potential (a NEP fitted to r²SCAN) cooled 16 melts of about 400 atoms from 3338 K at 7 K/ps in LAMMPS. Anions were kept from pairing in the melts, and any percentage of N in the name is of the anions. The densities and neighbours are the potential's, at 300 K, over the 16 that stayed amorphous. The mean coordination counts the anions around a cation, which lie within 2.4 Å of Al, 2.7 Å of Mg and 2.75 Å of Sc. The neighbours are counted in the same way. The rest are means over small cells, which the potential quenched faster. r²SCAN in the DFT code relaxed the atoms without spin, in a cell whose volume the potential had set, and HSE06 was run on the result. A gap lies between a cell's highest filled and lowest empty levels at Γ, so tail and defect states count. The formation energy is from the elements' crystals and O₂ and N₂ molecules, with no correction. The quench is many orders of magnitude faster than any real melt's, and the glass has no hydrogen or pores, so a deposited film may be denser or lighter. This composition may crystallise or unmix when it is really melted.", "check_against_measurements": {"summary": "This method's density was compared with 56 measurements on bulk silicate, aluminate and oxynitride glasses, of which 23 were new after the potential's last refit. It was 4% low on average and 11% low at worst, in the only glass with Ta, and a change between two glasses was off by 3.7% (root mean square). Only one glass had Ti, and every one with nitrogen also had Mg, Sr, Sc, Y or La. The number density is the same quantity over the known mean mass, so it has the same errors. No deposited film was compared, and nor was any gap, formation energy or coordination number.", "properties": {"density": {"bar": "met", "least_change_taken_as_resolved": "8%"}, "number density": {"bar": "met", "least_change_taken_as_resolved": "8%"}}}, "density_g_per_cm3": {"mean": 3.197, "standard_error": 0.009}, "atoms_per_nm3": {"mean": 86.06, "standard_error": 0.238}, "mean_coordination": {"mean": 4.909, "standard_error": 0.016}, "formation_energy_ev_per_atom": {"mean": -3.224, "standard_error": 0.002}, "r2scan_gap_ev": {"mean": 4.136, "standard_error": 0.095}, "hse06_gap_ev": {"mean": 5.189, "standard_error": 0.099}, "each_glass_density_g_per_cm3": [3.263, 3.135, 3.204, 3.151, 3.228, 3.179, 3.175, 3.165, 3.197, 3.172, 3.228, 3.203, 3.195, 3.222, 3.254, 3.187], "neighbours": {"Al": {"O": {"number": 4.377, "distance_angstrom": 1.816}}, "Mg": {"O": {"number": 5.03, "distance_angstrom": 2.107}}, "Sc": {"O": {"number": 5.842, "distance_angstrom": 2.163}}}, "small_cells": {"asked": 6, "relaxed": 6, "with_hse06": 6, "whose_relaxation_ended_early": 0, "with_crystalline_order": 0}, "run_times": ["a learned potential's quench at 7 K/ps in LAMMPS, 4 melts to a run, 4 runs (400 atoms): 3,688 to 4,239 s each on 4 vCPUs (AMD EPYC).", "a learned potential's quench of 6 small cells in LAMMPS (79 atoms): 273 s on 4 vCPUs (AMD EPYC).", "r²SCAN relaxation, 6 runs (79 atoms): 13 to 31 s each on 16 vCPUs (AMD EPYC, Intel Xeon).", "r²SCAN single point, 6 runs (79 atoms): 6 to 11 s each on 16 vCPUs (AMD EPYC, Intel Xeon).", "HSE06 single point, 6 runs (79 atoms): 11 to 28 s each on 16 vCPUs (AMD EPYC, Intel Xeon)."]}